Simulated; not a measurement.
{"formula": "Cu2CdSiSeS3", "space_group": "Cm", "property": "point defect", "of": {"defect": "N on Se's site"}, "method": {"name": "DD-RSH-CAM supercell at one k-point, with the atoms held where r²SCAN left them after a search in PBEsol, and corrected for its size", "program": "VASP 6.6.1, with our DFT code for the band gap and the permittivities, and pydefect 0.10.1 for the correction", "known_error": "Four deep acceptors' levels were 0.4 to 1.2 eV deeper than measured."}, "notes": ["Charges from +1 to −1 were calculated, in a supercell of 48 atoms whose images lie 10.1 Å apart. There, at one mean-value k-point, away from Γ, VASP relaxed eight defect structures with PBEsol, and then, with r²SCAN, the best at each charge that the defect held. A relaxation stops, often at its first step in the second functional, once it is predicted to gain under 4 meV more in the first or 8 meV in the second, and that gain is counted. One that runs out of steps may have up to 50 meV left. The size correction (after Kumagai and Oba) uses a static permittivity of 9.2 to 10.3 by axis.", "Only the nearest neighbours are listed, so longer bonds may be left out.", "The remaining notes are on the crystal's structure and ground state.", "r²SCAN puts Cu's and Ag's filled d levels too high, so such a compound's gap is typically 0.6 to 1.1 eV too narrow, and can close."], "caution": "Some of these results are doubtful; see the notes after them.", "structure": {"cell": {"a": 7.823, "b": 7.805, "c": 6.473, "beta": 126.49}, "sites": [["Cu", "4b", 0, 0.2357, 0], ["Cd", "2a", 0.4908, 0, 0.4784], ["Si", "2a", 0.9813, 0, 0.4806], ["Se", "2a", 0.3443, 0, 0.7537], ["S", "2a", 0.8945, 0, 0.7394], ["S", "4b", 0.3595, 0.2823, 0.2265]], "relaxed_in": "r²SCAN", "starting_structure": "a calculated one from the Open Quantum Materials Database"}, "values": {"host_band_gap_eV": 2.66, "stable_charges": [0, -1], "further_charges_may_be_stable": true, "transition_levels": [{"charges": "0/-1", "above_valence_band_eV": 1.25, "below_conduction_band_eV": 1.42}]}, "ground_state": {"method": "r²SCAN", "program": "our DFT code", "energy_above_hull_meV_per_atom": 14, "magnetic_order": "none"}, "notes_on_the_results": {"notes": ["VASP then ran DD-RSH-CAM on three of the defect's structures and on the perfect cell, with the atoms held. Those are the states that were stable in r²SCAN or might become so, and the hybrid hasn't tested any other charge. The valence-band top is the perfect cell's highest level, moved by r²SCAN's step from its k-point to the true top, and the gap of 2.7 eV is DD-RSH-CAM's by our DFT code. DD-RSH-CAM's share of exact exchange falls from 100% at short range to 14% at long range, which is the inverse of the crystal's electronic permittivity, and is half way between at 0.4 Å. In our tests DD-RSH-CAM gives Cu₂O its measured gap, but makes those of CuCl, CuBr and CuI 0.5 to 0.8 eV too wide.", "As the Fermi level rises through the gap, the defect's charge goes from 0 to −1. (0/−1) lies 1.25 eV above the valence-band top and 1.42 eV below the conduction-band bottom. No positive state was found to be stable in the gap (but no starting structure put a second hole into the first one's distortion).", "Counting from the valence-band top, the study from r²SCAN's energies, in HSE06's gap of 2.1 eV, has (0/−1) at 0.56 eV. That puts (0/−1) 1.53 eV below HSE06's conduction-band bottom. That study's energy at a charge of 0 isn't plain r²SCAN's, whose self-interaction tends to spread a carrier. The trapped hole's energy is taken from its orbital, as calculated in the same structure without that carrier.", "At a charge of −1, it has 1 Si at 1.68 Å, 2 Cu at 2.00 Å and 1 Cd at 2.21 Å, where Se had 1 Si at 2.28 Å, 2 Cu at 2.44 Å and 1 Cd at 2.63 Å, and lies 0.3 Å off the site. At a charge of 0, with one unpaired electron and 88% of the atoms' spin on one Cu, it has 1 Si at 1.69 Å, 2 Cu at 1.98 Å and 1 Cd at 2.23 Å, where Se had 1 Si at 2.28 Å, 2 Cu at 2.44 Å and 1 Cd at 2.63 Å, and lies 0.3 Å off the site.", "At a charge of 0, DD-RSH-CAM leaves a force of 1.2 eV/Å, net of any in the perfect cell, on an atom, so that state might gain up to some tenths of an eV by relaxing. With self-interaction taken out, the study in r²SCAN traps a hole 0.56 eV from the valence-band top, at a charge of 0. Methods can differ by half an eV or more on such a carrier, even on one structure."]}, "run_times": {"this_property": ["Our DFT code, r²SCAN DFPT permittivity and Born charges with their ground state (8 atoms, 128 k-points, further k-points of its own for the field's response): 59 s on 16 vCPUs (AMD EPYC).", "Our DFT code, RPA@r²SCAN dielectric matrix at one q-point with its ground state (8 atoms, 4 k-points, 663 empty bands, 150 eV screening cutoff): 21 s on 16 vCPUs (AMD EPYC).", "Our DFT code, DD-RSH-CAM single point (8 atoms, 100 k-points): 72 s on 16 vCPUs (AMD EPYC).", "Our DFT code, DD-RSH-CAM's screened stand-in single point with band energies (8 atoms, 100 k-points, bands at 3 k-points): 1.7 min on 16 vCPUs (AMD EPYC).", "Our DFT code, r²SCAN single point (8 atoms, 60 k-points): 7 s on 4 vCPUs (AMD EPYC 9R45).", "Our DFT code, HSE06 single point with band energies (8 atoms, 100 k-points, bands at 3 k-points): 95 s on 16 vCPUs (AMD EPYC).", "Our DFT code, r²SCAN single point with band energies (8 atoms, 128 k-points, bands at 4 k-points): 14 s on 4 vCPUs (AMD EPYC).", "Our DFT code, r²SCAN DFPT Γ-point phonons, permittivity and Born charges with their ground state (8 atoms, 128 k-points, further k-points of its own for the field's response): 3.9 min on 16 vCPUs (Intel Xeon).", "pydefect, finite-size charge corrections, 15 runs: 1 to 3 s each on 4 vCPUs, summing to 30 s.", "Its runs, timed or not, include those on the perfect crystal, and the semilocal search for the defect's structures."]}}